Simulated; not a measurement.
{"formula": "MoRh2Ir", "space_group": "Ama2", "property": "Bader charges", "method": {"name": "r²SCAN, with Bader's analysis of the density", "program": "our DFT code", "known_error": "In our tests on over 100 crystals, our DFT code's and VASP's mean charges of an element differed by 0.01 e in the median, and by about 0.3 e at most, in perchlorates, where our DFT code's match a calculation with all the electrons."}, "notes": ["A Bader charge is not an oxidation state: in a salt it's usually smaller, and in an alloy it also counts how the atoms share the space.", "Our own script averages the atoms' charges, and gives any maximum of the density on a bond between two like atoms of a non-metal or metalloid to those atoms.", "Electrons between the atoms, as in an electride, count as an atom's unless the density has a maximum there.", "The values leave out spin–orbit coupling."], "structure": {"cell": {"a": 4.357, "b": 9.467, "c": 5.479}, "sites": [["Mo", "4b", 0.25, 0.1661, 0], ["Rh", "4b", 0.25, 0.1663, 0.5014], ["Rh", "4b", 0.25, 0.4158, 0.2518], ["Ir", "4b", 0.25, 0.4165, 0.7529]], "relaxed_in": "r²SCAN", "starting_structure": "a calculated one from the Open Quantum Materials Database"}, "values": {"mean_charges_e": {"Mo": 1.1, "Rh": -0.28, "Ir": -0.53}, "mean_basin_volumes_Å3": {"Mo": 12.2, "Rh": 14.2, "Ir": 16.0}}, "ground_state": {"method": "r²SCAN", "program": "our DFT code", "energy_above_hull_meV_per_atom": 0, "magnetic_order": "none"}, "run_times": {"this_property": ["Our DFT code, r²SCAN single point with Bader charges (8 atoms, 864 k-points): 55 s on 4 vCPUs (AMD EPYC)."]}}